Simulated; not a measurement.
{"formula": "Nb2Co2AlBi", "space_group": "I-42d", "property": "electric field gradients and quadrupole couplings", "method": {"name": "r²SCAN", "program": "dft", "known_error": "In our tests on 74 crystals, 83 quadrupole couplings of various elements lay typically 10% from the measured ones, and within 25% four times in five, though small ones can be far off."}, "notes": ["The gradients are for atoms at rest. Vzz is the tensor's principal value of largest size. A coupling is the size of eQVzz/h, for the isotope's tabulated quadrupole moment Q (Stone, IAEA, INDC(NDS)-0833, 2021, and for Bi arXiv:2503.19488). The gradients are calculated with harder PAW data than usual, which can change the gradients at elements other than Bi by about a tenth.", "Spin–orbit coupling is left out, which can move the gradients at and beside Bi. In our tests it moved some heavy elements' by next to nothing, and Bi's in Bi₂Se₃ by over half.", "The remaining notes are on the crystal's structure and ground state.", "r²SCAN puts the magnetic metals Cr, Fe and Co too low in energy beside many of their compounds, so one that has been made can seem unstable, most of all where that element is among its competing phases.", "In an intermetallic compound, boride, carbide or silicide of a transition metal, the gap in r²SCAN can be too wide as well as too narrow."], "caution": "Some of these results are doubtful; see the notes after them.", "values": {"sites": {"Nb": {"Vzz_1e21_V_per_m2": -4.13, "asymmetry": 0.88, "isotope": "93Nb", "quadrupole_coupling_size_MHz": 31.9, "highest_NQR_line_MHz": 4.98}, "Co": {"Vzz_1e21_V_per_m2": 4.55, "asymmetry": 0.95, "isotope": "59Co", "quadrupole_coupling_size_MHz": 46.2, "highest_NQR_line_MHz": 8.94}, "Al": {"Vzz_1e21_V_per_m2": -0.65, "asymmetry": 0.0, "isotope": "27Al", "quadrupole_coupling_size_MHz": 2.29, "highest_NQR_line_MHz": 0.686}, "Bi": {"Vzz_1e21_V_per_m2": 9.53, "asymmetry": 0.0, "Vzz_axis": "along c", "isotope": "209Bi", "quadrupole_coupling_size_MHz": 97.3, "highest_NQR_line_MHz": 16.2}}}, "structure": {"cell": {"a": 5.896, "c": 11.782}, "sites": [["Nb", "8c", 0, 0, 0.2409], ["Co", "8d", 0.2343, 0.25, 0.125], ["Al", "4a", 0, 0, 0], ["Bi", "4b", 0, 0, 0.5]], "relaxed_in": "r²SCAN", "starting_structure": "a calculated one from the Open Quantum Materials Database"}, "ground_state": {"method": "r²SCAN", "program": "dft", "energy_above_hull_meV_per_atom": 144, "magnetic_order": "none"}, "notes_on_the_results": {"notes": ["By Löwdin's projections, Bi's p orbital along the axis of Vzz holds 1.19 electrons, and the two across it 1.20 each on average. These counts move charge from anions to cations, so they compare only between sites with like neighbours, and to about 0.03 electron. In our tests an imbalance of under 0.2 electron followed the gradient poorly.", "Where the asymmetry is near 1, Vzz's sign and axis say little."]}, "run_times": {"this_property": ["r²SCAN single point with electric field gradients (12 atoms, 200 k-points, 800 eV cutoff): 74 s on 4 vCPUs (AMD EPYC).", "r²SCAN single point (12 atoms, 200 k-points): 32 s on 4 vCPUs (AMD EPYC).", "Together these used 7.1 vCPU-minutes."]}}